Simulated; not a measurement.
{"formula": "SiO2", "space_group": "C2/c", "property": "point defect", "of": {"defect": "B on Si's site", "site": ["Si", "8f", 0.1666, 0.2518, 0.1533]}, "method": {"name": "r²SCAN supercell at one k-point, searched from several starting structures in PBEsol, corrected for its size, and set against HSE06's band edges", "program": "VASP 6.6.1, with our DFT code for the band edges and the permittivity, and pydefect 0.10.1 for the correction", "known_error": "Twenty-four acceptors' levels were 0.26 eV from measured ones on average, and mostly too deep, and localised holes were up to 0.8 eV too deep; formation energies were 0.5 eV off for Schottky and Frenkel pairs, nearly all in halides, and a like calculation of neutral oxygen vacancies was 0.8 eV off."}, "notes": ["The remaining notes are on the crystal's structure and ground state.", "The gap in r²SCAN is typically 20 to 30% too narrow, by our tests."], "caution": "Some of these results are doubtful; see the notes after them.", "values": {"host_band_gap_eV": 7.77, "stable_charges": [0, -1], "further_charges_may_be_stable": true, "transition_levels": [{"charges": "0/-1", "above_valence_band_eV": 2.92, "below_conduction_band_eV": 4.85, "kind": "hole localised at the defect"}], "formation_energy_with_fermi_level_at_valence_band_top_eV": {"0": 1.68, "-1": 4.6}, "formation_energy_with_fermi_level_in_mid_gap_eV": 0.71, "growth_for_these_energies": {"favours_the_defect": "most", "chemical_potentials_from_elements_at_0_K_eV": {"B": -4.71, "Si": -6.86}, "in_equilibrium_with": ["O₂ gas at 1000 K and 1 bar", "solid B₂O₃ from the Materials Project"]}, "unpaired_electrons": {"0": 1, "-1": 0}, "capture_of_a_carrier": {"charge_before": 0, "captures": "electron", "zero_phonon_line_eV": 4.85, "relaxation_energy_eV": 1.54, "mean_phonon_energy_meV": 102, "huang_rhys_factor": 15.1, "classical_barrier_to_nonradiative_capture_eV": 1.79, "emission_peak_if_radiative_eV": 3.32, "emission_width_at_300_K_eV": 0.95}}, "structure": {"cell": {"a": 13.786, "b": 4.867, "c": 8.708, "beta": 128.84}, "sites": [["Si", "4e", 0, 0.0317, 0.25], ["Si", "8f", 0.1666, 0.2518, 0.1533], ["O", "8f", 0.0638, 0.2249, 0.1853], ["O", "8f", 0.1059, 0.1607, 0.9315], ["O", "8f", 0.2121, 0.4331, 0.6867]], "relaxed_in": "r²SCAN", "starting_structure": "a measured one from the Crystallography Open Database"}, "ground_state": {"method": "r²SCAN", "program": "our DFT code", "energy_above_hull_meV_per_atom": 0, "magnetic_order": "none"}, "notes_on_the_results": {"notes": ["Charges from +1 to −1 were calculated, in a supercell of 72 atoms whose images lie 9.7 Å apart. There, at one mean-value k-point, away from Γ, VASP relaxed ten defect structures with PBEsol, and then, with r²SCAN, the best at each charge that the defect held. A relaxation stops, often at its first step in the second functional, once it is predicted to gain under 4 meV more in the first or 8 meV in the second, and that gain is counted. One that runs out of steps may have up to 50 meV left. The size correction (after Kumagai and Oba) uses a static permittivity of 4.2 to 4.6 by axis. Of two sites it is on the one that is lowest at a charge of −1, by 0.05 eV in PBEsol. Its other charges were started only there, and on another site its levels may differ.", "Aligned by the mean electrostatic potential, HSE06's valence-band top lies 0.88 eV below r²SCAN's, and its conduction-band bottom 0.30 eV above r²SCAN's, whose gap is 6.60 eV with the supercell's settings. Unless it is said below, a deep level stays put while those edges move, so its depth changes by that edge's shift.", "At the level (0/−1) the hole is localised on a single O (one with 1 B and 1 Si neighbours). Its energy is taken from the orbital that it empties, in the distorted cell with that orbital filled, since r²SCAN would spread it out, and moves with the valence-band top from r²SCAN to HSE06. It isn't known whether the defect can turn positive, since no starting structure put a second hole into the first one's distortion.", "At a charge of −1, it has 4 O at 1.46 Å, where Si had 4 O at 1.61 Å. At a charge of 0 the defect has the localised hole. 80% of its orbital is on one O, with 11% on another O nearby. The first O's bond to B, of 1.46 Å, lengthens by 0.20 Å, and its bond to Si, of 1.58 Å, lengthens by 0.12 Å.", "At a charge of 0 the defect can capture an electron from the conduction-band bottom, which frees 4.85 eV. The atoms then move, by 1.5 amu^½ Å in mass-weighted distance, and give 1.54 eV to phonons, so the emission peaks at 3.32 eV. Of that relaxation, 0.39 eV is the correction for the cell's size, mostly for the ions' polarisation beyond it. The motion and its forces are only those within the cell. By the forces that set off that motion, the phonons' mean energy is 102 meV, and so the Huang–Rhys factor is 15. That makes the band 0.93 eV wide at half its height in the cold, and 0.95 eV at 300 K. The two states' parabolas cross 1.8 eV up, which is the classical barrier to capture without light. Any error in HSE06's gap passes into these energies. Stiff modes rule the phonons' mean energy, so the Huang–Rhys factor is a lower bound. The electron is taken from its band's edge, though by this method it first traps itself in this crystal, by perhaps 0.16 eV, which would lower the zero-phonon line by as much. In our tests in GaN, this method's emission peaks were 0.15 to 0.9 eV too low.", "These further numbers aren't settled. A state at a charge of +1 isn't counted, since this method can't put a further, loosely held hole on the same footing as the trapped first one. If it is counted, then by r²SCAN's own states, at +1, 0 and −1, without the trapped one, (+1/0) lies 0.84 eV above the valence-band top.", "By this method a hole also traps itself in the perfect crystal, by 0.71 eV, so no more than the rest of its depth binds it to the defect.", "O₂ is taken as no richer than at 1000 K and 1 bar, and all else is at 0 K. With the Fermi level less than 3.18 eV below the conduction-band bottom its energy is below zero, so it would form until it had pushed the Fermi level back.", "Only the nearest neighbours are listed, so longer bonds may be left out. HSE06 often makes so wide a gap too narrow, by a few tenths of an eV or, in the widest, by over 2 eV, so levels may lie further from one edge or both than is given, and one just inside the true gap may be missed. The edges' error also passes into the formation energies of charged states, and of those with a shallow or localised carrier.", "Another form of this crystal is 2 meV per atom lower, so this one may be unstable to a distortion that this supercell can't hold."]}, "run_times": {"this_property": ["Our DFT code, r²SCAN single point (18 atoms, 45 k-points): 8 s on 4 vCPUs (AMD EPYC).", "Our DFT code, HSE06 single point with band energies (18 atoms, 30 k-points, bands at 1 k-point): 49 s on 16 vCPUs (AMD EPYC).", "Our DFT code, r²SCAN single point with band energies (18 atoms, 108 k-points, bands at 4 k-points): 11 s on 4 vCPUs (AMD EPYC).", "Our DFT code, r²SCAN DFPT Γ-point phonons, permittivity and Born charges with their ground state (18 atoms, 45 k-points, further k-points of its own for the field's response): 22 s on 16 vCPUs (AMD EPYC).", "pydefect, finite-size charge corrections, 19 runs: 2 to 5 s each on 4 vCPUs (Intel Xeon), summing to 54 s.", "Its runs, timed or not, include those on the perfect crystal, and any on an element, but not those behind its hull of competing phases."]}}